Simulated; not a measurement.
{"formula": "SrSiN2", "space_group": "P2_1/c", "property": "spin–orbit splittings at the band edges", "method": {"name": "r²SCAN with spin–orbit coupling", "program": "dft", "known_error": "In our tests on 11 semiconductors with no atom heavier than tellurium, r²SCAN's split-off energies were typically 5% under the measured ones (in Carrier and Wei, arXiv:cond-mat/0403409), while its gaps are usually too narrow, and its spin splittings have had only one test against measurement (Sakano et al., arXiv:1205.3005)."}, "notes": ["The bands, and so the gap, were made self-consistent with spin–orbit coupling, with no atom moved.", "The crystal has an inversion, which with time reversal keeps every level twofold, so no band's spins are split.", "Coordinates of k are in the reciprocal axes of the conventional cell.", "The remaining notes are on the crystal's structure and ground state.", "The gap in r²SCAN is typically 20 to 30% too narrow, by our tests."], "values": {"r²SCAN_gap_without_the_coupling_eV": 3.4, "r²SCAN_gap_with_the_coupling_eV": 3.4, "valence_top_at": "zone-boundary point k = (0.5, 0, 0)", "conduction_bottom_at": "Γ", "valence_spin_splitting_meV": 0, "valence_spin_splitting_coefficient_α_eV_Å": 0, "conduction_spin_splitting_meV": 0, "conduction_spin_splitting_coefficient_α_eV_Å": 0}, "measured": ["Measured: band gap 4.2 eV (powder, diffuse reflectance).", "Measured: optical gap 4.2 eV (roughly, at an unstated temperature)."], "structure": {"cell": {"a": 5.994, "b": 7.274, "c": 5.509, "beta": 113.49}, "sites": [["Sr", "4e", 0.1617, 0.0707, 0.3241], ["Si", "4e", 0.3926, 0.6413, 0.4343], ["N", "4e", 0.282, 0.7274, 0.1188], ["N", "4e", 0.2932, 0.0899, 0.9162]], "relaxed_in": "r²SCAN", "starting_structure": "a measured one from the Crystallography Open Database"}, "ground_state": {"method": "r²SCAN", "program": "dft", "energy_above_hull_meV_per_atom": 0, "magnetic_order": "none"}, "notes_on_the_results": {"notes": ["Without the coupling, neither edge is a threefold level that lies clear of the other bands, so no split-off energy is given."]}, "run_times": {"this_property": ["r²SCAN+SOC single point with band energies (16 atoms, 48 k-points, with a search for the band edges): 4.3 min on 16 vCPUs (AMD EPYC)."]}}